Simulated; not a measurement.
{"formula": "EuSn", "space_group": "Cmcm", "property": "surface energy and work function", "of": {"face": "(1 1 0)", "termination": "Eu, with Sn at 1.28 Å beneath it as cut"}, "method": {"name": "r²SCAN on a slab", "program": "dft", "known_error": "In our r²SCAN tests on four faces of Fe and Ni, work functions were 0.25 to 1.0 eV too low, and Fe's mean surface energy matched measurement; other magnets' are untested."}, "notes": ["The slab was started in the crystal's magnetic order, and no other was tried at the face.", "The surface stress is rough: in our test on one face of a metal, it went from 0.8 to 1.9 N/m with the mesh and the thickness.", "The moments are sizes, for each element's outermost atoms, however deep those lie. Each is within a sphere whose radius is about 0.4 of its atom's shortest bond, so a change in that bond at the face changes the value by that alone.", "The cut breaks 21.1 Eu–Sn (3.37 to 3.55 Å) and 7.0 Eu–Eu (3.89 Å) bonds per nm², for the two new faces together.", "The slab is bare and stoichiometric. A learned potential (PET-OMat) chose its cut and starting positions, from which r²SCAN relaxed it. A reconstruction may have been missed, and no other thickness was tried.", "The values leave out spin–orbit coupling.", "The remaining notes are on the crystal's structure and ground state.", "r²SCAN puts Eu's filled 4f levels too high, which narrows the gap of a compound of divalent Eu or closes it, and its volume can be 5% too small.", "r²SCAN can choose the wrong magnetic order in a metal."], "caution": "The crystal's structure or ground state is in some doubt; see the notes after the results.", "values": {"surface_energy_J_per_m2": 0.88, "work_function_eV": 2.14, "tensile_surface_stress_averaged_over_directions_N_per_m": 0.1, "outer_atoms_move_out_from_slab_middle_A": {"Eu": -0.25}, "moment_within_spheres_of_topmost_atoms_μB": {"Eu": 6.99}, "their_moment_within_spheres_in_the_crystal_μB": {"Eu": 6.9}}, "structure": {"cell": {"a": 4.908, "b": 11.827, "c": 4.443}, "sites": [["Eu", "4c", 0, 0.1352, 0.25], ["Sn", "4c", 0, 0.4185, 0.25]], "relaxed_in": "r²SCAN", "starting_structure": "a calculated one from the Materials Project", "slab": {"atoms": 12, "thickness_A": 13.6, "surface_cell": {"a": 4.44, "b": 6.4, "gamma": 90.0}}}, "ground_state": {"method": "r²SCAN", "program": "dft", "energy_above_hull_meV_per_atom": 0, "magnetic_order": "ferromagnetic"}, "notes_on_the_results": {"notes": ["The remaining notes are on the crystal's structure and ground state.", "Spin–orbit coupling takes the ground state's density of states at the Fermi level from 0.68 to 1.29 per eV per atom. So large a change may come from a sharp peak, and is then unreliable."]}, "run_times": {"this_property": ["The learned potential PET-OMat, first guess at the structure, which DFT may not use (4 atoms): 8 s on 4 vCPUs (AMD EPYC).", "The learned potential PET-OMat, screening and relaxations of candidate slabs, 3 runs (at most 96 atoms): from 23 s (1 face) to 73 s (13 faces) on 16 vCPUs, summing to 2.0 min.", "r²SCAN relaxation in a fixed cell, 4 runs (spin-polarised, cell with vacuum): from 62 s (12 atoms, 72 k-points, 4 steps) to 3.8 min (24 atoms, 24 k-points, 5 steps) on 16 vCPUs, summing to 7.2 min.", "r²SCAN single point, 8 runs (spin-polarised): from 21 s (4 atoms, 1,716 k-points) to 4.9 min (24 atoms, 54 k-points, cell with vacuum) on 16 vCPUs, summing to 11 min.", "Together these used 5.3 vCPU-hours.", "These runs were for 4 cuts of its faces together."]}}